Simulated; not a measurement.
{"formula": "HfFeB3", "space_group": "Cmcm", "property": "magnetic ground state among collinear orders", "method": {"name": "r²SCAN", "program": "dft", "known_error": "On metals of V to Ni other than oxides and halides in our tests, it told rightly whether a magnet has a net moment or is an antiferromagnet in 82 of 96, made strong magnets' net moments 14% too large on average, and gave moments to 13 of 22 that have no magnetic order. Its competing phases and elements may have used any of our builds. Put on one zero, their energies agreed within 0.13 meV per atom in nine of ten, but about one magnetic run in fifty ended in another state."}, "notes": ["The moments are spins alone, and a site's is that within a sphere whose radius is about 0.4 of its atom's shortest bond.", "The values with spin–orbit coupling rest on a further run, with no atom moved and the spins started along c. All the others leave it out.", "r²SCAN puts the magnetic metals Cr, Fe and Co too low in energy beside many of their compounds, so one that has been made can seem unstable, most of all where that element is among its competing phases.", "Plain r²SCAN's moments in the antiferromagnetic metals that we tested were about right where the measured ones are large, but 1 to 2 μB too high where those are about 2 μB or less. Plain r²SCAN also gives moments, small or large, to many metals that have no magnetic order."], "caution": "Some of these results are doubtful; see the notes after them.", "values": {"magnetic_order": "antiferromagnetic", "kind_of_order_is_decided_in_this_method": true, "net_moment_μB_per_formula_unit": 0.0, "site_moments_μB": {"Fe": [2.14, -2.14]}, "with_spin_orbit": {"sizes_of_spin_moments_μB": {"Fe": 2.14}}, "without_it_on_the_same_k_points": {"sizes_of_spin_moments_μB": {"Fe": 2.15}}, "list_of_orders": [{"order": "the ground state's order (spins opposed in half of the Fe–Fe pairs at 2.75 Å, none at 3.06 Å and none at 7.56 Å)", "energy_meV_per_magnetic_atom": -92}, {"order": "spins opposed in half of the Fe–Fe pairs at 2.75 Å, none at 3.06 Å and all at 7.56 Å", "energy_meV_per_magnetic_atom": -90}, {"order": "spins opposed in all of the Fe–Fe pairs at 2.75 Å, none at 3.06 Å and all at 7.56 Å", "energy_meV_per_magnetic_atom": -62}, {"order": "spins opposed in none of the Fe–Fe pairs at 2.75 Å, none at 3.06 Å and all at 7.56 Å (1.5 μB on Fe)", "energy_meV_per_magnetic_atom": -26}, {"order": "parallel spins (1.3 μB on Fe)", "energy_meV_per_magnetic_atom": 0}]}, "structure": {"cell": {"a": 3.358, "b": 18.104, "c": 3.071}, "sites": [["Hf", "4c", 0, 0.0761, 0.25], ["Fe", "4c", 0, 0.7943, 0.25], ["B", "4c", 0, 0.3718, 0.25], ["B", "4c", 0, 0.475, 0.25], ["B", "4c", 0, 0.6791, 0.25]], "relaxed_in": "r²SCAN", "starting_structure": "a calculated one from the Alexandria database"}, "ground_state": {"method": "r²SCAN", "program": "dft", "energy_above_hull_meV_per_atom": 102}, "notes_on_the_results": {"notes": ["By their coarse meshes of k-points, the list's energies can be several meV off.", "Spins are opposed in half of the Fe–Fe pairs at 2.78 Å and in none at 3.07 Å. The spins form (110) layers 1.4 to 1.9 Å apart, two up and two down.", "This is the lowest state found from 14 collinear starts. The list's distances and energies, per Fe, are from rougher runs with fewer k-points, on the structure relaxed from parallel spins. With the two compared states relaxed and with the full k-points, this state lies 72 meV per Fe below parallel spins. The list leaves out further states, from −21 up.", "In its magnetic order, a distortion strains the crystal by up to 0.3% and shifts atoms by up to 0.02 Å, which is averaged out in the structure that is given."]}}